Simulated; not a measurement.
{"series": "dissociative adsorption, as the site changes (reaction: PH₂C(CH₃)₃(g) → PHC(CH₃)₃* + H*; crystal: Si; face: (001)-2×1; cover of the other sites: none)", "what_changes": "the site", "about": "These values are gathered from the members' own records, and the series may have further members that aren't given here. A pair of members is compared in the methods that have both. The methods disagree on it if two put it in opposite orders, each by more than any stated margin, and it's otherwise too close to tell if one is within that margin. Signs are counted likewise. A percentage is null where the mean size is within the margin. Agreement between methods doesn't show that they're right.", "quantities": [{"quantity": "the barrier from the lowest earlier minimum on the surface to the saddle, in eV", "methods_and_checks": ["Plane-wave PAW DFT on slabs in the DFT code, with no zero-point terms. A learned potential proposed the structures, r²SCAN+rVV10 converged them, and any other method is a single point on those. This sort of step missed our check against measurements. Against 3 measured activation energies of hydrides' and HCl's sticking on Si(001) and Ge(001), with zero-point terms added and the lowest of our mechanisms for each, r²SCAN+rVV10 was off by 0.33 eV on average (98% of their mean size), and too low in each. On the same structures the error was 0.26 eV (77%) in HSE06-D3(BJ), 0.21 eV (62%) in rev-vdW-DF2, 0.19 eV (57%) in RPBE. An apparent activation energy of sticking is only a rough measure of the saddle's energy from the gas. RPBE has no dispersion term, so can put a state that dispersion binds, as it does a large adsorbed molecule, far too high. The methods' agreement is therefore also counted without it."], "members": [{"member": "at facing atoms of two dimer rows (bare Si and bare Si)", "note": "Its own record lists a doubt.", "r²SCAN+rVV10": 0.67, "HSE06-D3(BJ)": 0.83, "rev-vdW-DF2": 0.58, "RPBE": 0.49}, {"member": "at neighbouring atoms of two dimers in one row (bare Si and bare Si)", "note": "Its own record lists a doubt.", "r²SCAN+rVV10": 0.67, "HSE06-D3(BJ)": 0.8, "rev-vdW-DF2": 0.62, "RPBE": 0.38}, {"member": "at the two atoms of one dimer (bare Si and bare Si)", "r²SCAN+rVV10": 0.8, "HSE06-D3(BJ)": 0.89, "rev-vdW-DF2": 0.75, "RPBE": 0.62}], "agreement": {"margin": 0.03, "all methods but RPBE": {"on_each_member's_sign": {"agree": 3, "disagree": 0}, "on_each_pair's_order": {"agree": 2, "disagree": 0, "too_close_to_tell": 1}}, "all methods": {"on_each_member's_sign": {"agree": 3, "disagree": 0}, "on_each_pair's_order": {"agree": 2, "disagree": 1}}, "HSE06-D3(BJ) against r²SCAN+rVV10": {"on_each_member's_sign": {"agree": 3, "disagree": 0}, "on_each_pair's_order": {"agree": 2, "disagree": 0, "too_close_to_tell": 1}, "mean_difference": 0.127, "mean_absolute_difference_as_percent_of_the_mean_size": 17.8, "mean_absolute_difference_in_changes_between_members_as_percent_of_their_mean_size": 53.8}, "rev-vdW-DF2 against r²SCAN+rVV10": {"on_each_member's_sign": {"agree": 3, "disagree": 0}, "on_each_pair's_order": {"agree": 2, "disagree": 0, "too_close_to_tell": 1}, "mean_difference": -0.0633, "mean_absolute_difference_as_percent_of_the_mean_size": 8.9, "mean_absolute_difference_in_changes_between_members_as_percent_of_their_mean_size": 30.8}, "RPBE against r²SCAN+rVV10": {"on_each_member's_sign": {"agree": 3, "disagree": 0}, "on_each_pair's_order": {"agree": 2, "disagree": 0, "too_close_to_tell": 1}, "mean_difference": -0.217, "mean_absolute_difference_as_percent_of_the_mean_size": 30.4, "mean_absolute_difference_in_changes_between_members_as_percent_of_their_mean_size": 84.6}}}, {"quantity": "the largest rise on the whole way from the reactants to the products, any desorption included, in eV", "methods_and_checks": ["Plane-wave PAW DFT on slabs in the DFT code, with no zero-point terms. A learned potential proposed the structures, r²SCAN+rVV10 converged them, and any other method is a single point on those. This sort of step missed our check against measurements. Against 3 measured activation energies of hydrides' and HCl's sticking on Si(001) and Ge(001), with zero-point terms added and the lowest of our mechanisms for each, r²SCAN+rVV10 was off by 0.33 eV on average (98% of their mean size), and too low in each. On the same structures the error was 0.26 eV (77%) in HSE06-D3(BJ), 0.21 eV (62%) in rev-vdW-DF2, 0.19 eV (57%) in RPBE. An apparent activation energy of sticking is only a rough measure of the saddle's energy from the gas. RPBE has no dispersion term, so can put a state that dispersion binds, as it does a large adsorbed molecule, far too high. The methods' agreement is therefore also counted without it."], "members": [{"member": "at facing atoms of two dimer rows (bare Si and bare Si)", "note": "Its own record lists a doubt.", "r²SCAN+rVV10": 0.67, "HSE06-D3(BJ)": 0.83, "rev-vdW-DF2": 0.58, "RPBE": 0.49}, {"member": "at neighbouring atoms of two dimers in one row (bare Si and bare Si)", "note": "Its own record lists a doubt.", "r²SCAN+rVV10": 0.67, "HSE06-D3(BJ)": 0.8, "rev-vdW-DF2": 0.62, "RPBE": 0.38}, {"member": "at the two atoms of one dimer (bare Si and bare Si)", "r²SCAN+rVV10": 0.8, "HSE06-D3(BJ)": 0.89, "rev-vdW-DF2": 0.75, "RPBE": 0.62}], "agreement": {"margin": 0.03, "all methods but RPBE": {"on_each_member's_sign": {"agree": 3, "disagree": 0}, "on_each_pair's_order": {"agree": 2, "disagree": 0, "too_close_to_tell": 1}}, "all methods": {"on_each_member's_sign": {"agree": 3, "disagree": 0}, "on_each_pair's_order": {"agree": 2, "disagree": 1}}, "HSE06-D3(BJ) against r²SCAN+rVV10": {"on_each_member's_sign": {"agree": 3, "disagree": 0}, "on_each_pair's_order": {"agree": 2, "disagree": 0, "too_close_to_tell": 1}, "mean_difference": 0.127, "mean_absolute_difference_as_percent_of_the_mean_size": 17.8, "mean_absolute_difference_in_changes_between_members_as_percent_of_their_mean_size": 53.8}, "rev-vdW-DF2 against r²SCAN+rVV10": {"on_each_member's_sign": {"agree": 3, "disagree": 0}, "on_each_pair's_order": {"agree": 2, "disagree": 0, "too_close_to_tell": 1}, "mean_difference": -0.0633, "mean_absolute_difference_as_percent_of_the_mean_size": 8.9, "mean_absolute_difference_in_changes_between_members_as_percent_of_their_mean_size": 30.8}, "RPBE against r²SCAN+rVV10": {"on_each_member's_sign": {"agree": 3, "disagree": 0}, "on_each_pair's_order": {"agree": 2, "disagree": 0, "too_close_to_tell": 1}, "mean_difference": -0.217, "mean_absolute_difference_as_percent_of_the_mean_size": 30.4, "mean_absolute_difference_in_changes_between_members_as_percent_of_their_mean_size": 84.6}}}, {"quantity": "the saddle's energy from the gas, in eV", "methods_and_checks": ["Plane-wave PAW DFT on slabs in the DFT code, with no zero-point terms. A learned potential proposed the structures, r²SCAN+rVV10 converged them, and any other method is a single point on those. This sort of step missed our check against measurements. Against 3 measured activation energies of hydrides' and HCl's sticking on Si(001) and Ge(001), with zero-point terms added and the lowest of our mechanisms for each, r²SCAN+rVV10 was off by 0.33 eV on average (98% of their mean size), and too low in each. On the same structures the error was 0.26 eV (77%) in HSE06-D3(BJ), 0.21 eV (62%) in rev-vdW-DF2, 0.19 eV (57%) in RPBE. An apparent activation energy of sticking is only a rough measure of the saddle's energy from the gas. RPBE has no dispersion term, so can put a state that dispersion binds, as it does a large adsorbed molecule, far too high. The methods' agreement is therefore also counted without it."], "members": [{"member": "at facing atoms of two dimer rows (bare Si and bare Si)", "note": "Its own record lists a doubt.", "r²SCAN+rVV10": -1.28, "HSE06-D3(BJ)": -1.31, "rev-vdW-DF2": -1.16, "RPBE": -0.28}, {"member": "at neighbouring atoms of two dimers in one row (bare Si and bare Si)", "note": "Its own record lists a doubt.", "r²SCAN+rVV10": -1.28, "HSE06-D3(BJ)": -1.34, "rev-vdW-DF2": -1.12, "RPBE": -0.39}, {"member": "at the two atoms of one dimer (bare Si and bare Si)", "r²SCAN+rVV10": -1.15, "HSE06-D3(BJ)": -1.25, "rev-vdW-DF2": -0.99, "RPBE": -0.15}], "agreement": {"margin": 0.03, "all methods but RPBE": {"on_each_member's_sign": {"agree": 3, "disagree": 0}, "on_each_pair's_order": {"agree": 2, "disagree": 0, "too_close_to_tell": 1}}, "all methods": {"on_each_member's_sign": {"agree": 3, "disagree": 0}, "on_each_pair's_order": {"agree": 2, "disagree": 1}}, "HSE06-D3(BJ) against r²SCAN+rVV10": {"on_each_member's_sign": {"agree": 3, "disagree": 0}, "on_each_pair's_order": {"agree": 2, "disagree": 0, "too_close_to_tell": 1}, "mean_difference": -0.0633, "mean_absolute_difference_as_percent_of_the_mean_size": 5.1, "mean_absolute_difference_in_changes_between_members_as_percent_of_their_mean_size": 53.8}, "rev-vdW-DF2 against r²SCAN+rVV10": {"on_each_member's_sign": {"agree": 3, "disagree": 0}, "on_each_pair's_order": {"agree": 2, "disagree": 0, "too_close_to_tell": 1}, "mean_difference": 0.147, "mean_absolute_difference_as_percent_of_the_mean_size": 11.9, "mean_absolute_difference_in_changes_between_members_as_percent_of_their_mean_size": 30.8}, "RPBE against r²SCAN+rVV10": {"on_each_member's_sign": {"agree": 3, "disagree": 0}, "on_each_pair's_order": {"agree": 2, "disagree": 0, "too_close_to_tell": 1}, "mean_difference": 0.963, "mean_absolute_difference_as_percent_of_the_mean_size": 77.9, "mean_absolute_difference_in_changes_between_members_as_percent_of_their_mean_size": 84.6}}}, {"quantity": "the adsorption energy, in eV", "methods_and_checks": ["Plane-wave PAW DFT on slabs in the DFT code, with no zero-point terms. A learned potential proposed the structures, r²SCAN+rVV10 converged them, and any other method is a single point on those. This sort of step missed our check against measurements. Against 3 measured activation energies of hydrides' and HCl's sticking on Si(001) and Ge(001), with zero-point terms added and the lowest of our mechanisms for each, r²SCAN+rVV10 was off by 0.33 eV on average (98% of their mean size), and too low in each. On the same structures the error was 0.26 eV (77%) in HSE06-D3(BJ), 0.21 eV (62%) in rev-vdW-DF2, 0.19 eV (57%) in RPBE. An apparent activation energy of sticking is only a rough measure of the saddle's energy from the gas. RPBE has no dispersion term, so can put a state that dispersion binds, as it does a large adsorbed molecule, far too high. The methods' agreement is therefore also counted without it."], "members": [{"member": "at facing atoms of two dimer rows (bare Si and bare Si)", "note": "Its own record lists a doubt.", "r²SCAN+rVV10": -1.95, "HSE06-D3(BJ)": -2.14, "rev-vdW-DF2": -1.74, "RPBE": -0.77}, {"member": "at neighbouring atoms of two dimers in one row (bare Si and bare Si)", "note": "Its own record lists a doubt.", "r²SCAN+rVV10": -1.95, "HSE06-D3(BJ)": -2.14, "rev-vdW-DF2": -1.74, "RPBE": -0.78}, {"member": "at the two atoms of one dimer (bare Si and bare Si)", "r²SCAN+rVV10": -1.95, "HSE06-D3(BJ)": -2.14, "rev-vdW-DF2": -1.74, "RPBE": -0.77}], "agreement": {"margin": 0.03, "all methods but RPBE": {"on_each_member's_sign": {"agree": 3, "disagree": 0}, "on_each_pair's_order": {"agree": 0, "disagree": 0, "too_close_to_tell": 3}}, "all methods": {"on_each_member's_sign": {"agree": 3, "disagree": 0}, "on_each_pair's_order": {"agree": 0, "disagree": 0, "too_close_to_tell": 3}}, "HSE06-D3(BJ) against r²SCAN+rVV10": {"on_each_member's_sign": {"agree": 3, "disagree": 0}, "on_each_pair's_order": {"agree": 0, "disagree": 0, "too_close_to_tell": 3}, "mean_difference": -0.19, "mean_absolute_difference_as_percent_of_the_mean_size": 9.7, "mean_absolute_difference_in_changes_between_members_as_percent_of_their_mean_size": null}, "rev-vdW-DF2 against r²SCAN+rVV10": {"on_each_member's_sign": {"agree": 3, "disagree": 0}, "on_each_pair's_order": {"agree": 0, "disagree": 0, "too_close_to_tell": 3}, "mean_difference": 0.21, "mean_absolute_difference_as_percent_of_the_mean_size": 10.8, "mean_absolute_difference_in_changes_between_members_as_percent_of_their_mean_size": null}, "RPBE against r²SCAN+rVV10": {"on_each_member's_sign": {"agree": 3, "disagree": 0}, "on_each_pair's_order": {"agree": 0, "disagree": 0, "too_close_to_tell": 3}, "mean_difference": 1.18, "mean_absolute_difference_as_percent_of_the_mean_size": 60.3, "mean_absolute_difference_in_changes_between_members_as_percent_of_their_mean_size": null}}}, {"quantity": "the reaction energy, in eV", "methods_and_checks": ["Plane-wave PAW DFT on slabs in the DFT code, with no zero-point terms. A learned potential proposed the structures, r²SCAN+rVV10 converged them, and any other method is a single point on those. This sort of step missed our check against measurements. Against 3 measured activation energies of hydrides' and HCl's sticking on Si(001) and Ge(001), with zero-point terms added and the lowest of our mechanisms for each, r²SCAN+rVV10 was off by 0.33 eV on average (98% of their mean size), and too low in each. On the same structures the error was 0.26 eV (77%) in HSE06-D3(BJ), 0.21 eV (62%) in rev-vdW-DF2, 0.19 eV (57%) in RPBE. An apparent activation energy of sticking is only a rough measure of the saddle's energy from the gas. RPBE has no dispersion term, so can put a state that dispersion binds, as it does a large adsorbed molecule, far too high. The methods' agreement is therefore also counted without it."], "members": [{"member": "at facing atoms of two dimer rows (bare Si and bare Si)", "note": "Its own record lists a doubt.", "r²SCAN+rVV10": -2.28, "HSE06-D3(BJ)": -2.31, "rev-vdW-DF2": -1.84, "RPBE": -1.09}, {"member": "at neighbouring atoms of two dimers in one row (bare Si and bare Si)", "note": "Its own record lists a doubt.", "r²SCAN+rVV10": -2.51, "HSE06-D3(BJ)": -2.55, "rev-vdW-DF2": -2.09, "RPBE": -1.16}, {"member": "at the two atoms of one dimer (bare Si and bare Si)", "r²SCAN+rVV10": -2.66, "HSE06-D3(BJ)": -2.76, "rev-vdW-DF2": -2.41, "RPBE": -1.41}], "agreement": {"margin": 0.03, "all methods but RPBE": {"on_each_member's_sign": {"agree": 3, "disagree": 0}, "on_each_pair's_order": {"agree": 3, "disagree": 0}}, "all methods": {"on_each_member's_sign": {"agree": 3, "disagree": 0}, "on_each_pair's_order": {"agree": 3, "disagree": 0}}, "HSE06-D3(BJ) against r²SCAN+rVV10": {"on_each_member's_sign": {"agree": 3, "disagree": 0}, "on_each_pair's_order": {"agree": 3, "disagree": 0}, "mean_difference": -0.0567, "mean_absolute_difference_as_percent_of_the_mean_size": 2.3, "mean_absolute_difference_in_changes_between_members_as_percent_of_their_mean_size": 18.4}, "rev-vdW-DF2 against r²SCAN+rVV10": {"on_each_member's_sign": {"agree": 3, "disagree": 0}, "on_each_pair's_order": {"agree": 3, "disagree": 0}, "mean_difference": 0.37, "mean_absolute_difference_as_percent_of_the_mean_size": 14.9, "mean_absolute_difference_in_changes_between_members_as_percent_of_their_mean_size": 50.0}, "RPBE against r²SCAN+rVV10": {"on_each_member's_sign": {"agree": 3, "disagree": 0}, "on_each_pair's_order": {"agree": 3, "disagree": 0}, "mean_difference": 1.26, "mean_absolute_difference_as_percent_of_the_mean_size": 50.9, "mean_absolute_difference_in_changes_between_members_as_percent_of_their_mean_size": 42.1}}}]}